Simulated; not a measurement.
{"formula": "Ir2PdAl3", "space_group": "P4/mmm", "property": "orbital make-up of the electronic states", "method": {"name": "r²SCAN, with Löwdin's projections of the states", "program": "our DFT code", "known_error": "In our tests on 61 crystals, our DFT code and VASP agreed within 0.05 eV on a centre and 1 point on a share nine times in ten, but another choice of orbitals often changes a share by 10 to 60% of itself, and typically moves a centre by 0.1 eV, or by 0.3 for an early metal's d and 0.7 for a metal's p."}, "notes": ["Our DFT code projects the states on free atoms' orbitals, made orthogonal by Löwdin's method, and our own script averages over energy, so counts and shares are approximate.", "A shell's centre is the mean energy of the middle 80% of its filled states, over all its element's atoms, and its marks are the means around their 10% and 90% points. Its count includes its share of the bonds, so a formally empty shell has one too.", "Energies are from the Fermi level, and states are counted down to −12 eV, or −17 for Al 3p. A shell may have gaps between its marks, so its centre is a mean and needn't be a level. Weight in a distant band can pull a mark far out, and the centre too.", "Densities of states are of both spins, and are converged to about 5%, except beside narrow peaks and in dips. Those at the Fermi level are averaged over about 0.1 eV, so beside a steep edge they take in its tail.", "The rest of the states lies in shells that aren't named, such as most elements' outer s, or in no orbital, as between the atoms. Most metals' empty p shells aren't projected on, so their neighbours' counts and shares take in part of that weight.", "These states are calculated without spin–orbit coupling, which would split Ir 5d."], "structure": {"cell": {"a": 2.926, "c": 9.625}, "sites": [["Ir", "2g", 0, 0, 0.337], ["Pd", "1a", 0, 0, 0], ["Al", "1d", 0.5, 0.5, 0.5], ["Al", "2h", 0.5, 0.5, 0.1744]], "relaxed_in": "r²SCAN", "starting_structure": "a calculated one from the Alexandria database"}, "values": {"filled_shells": {"Ir 5d": {"electrons_per_atom": 8.2, "centre_eV": -3.72, "lower_mark_eV": -6.5, "upper_mark_eV": -1.7}, "Pd 4d": {"electrons_per_atom": 9.4, "centre_eV": -4.1, "lower_mark_eV": -6.0, "upper_mark_eV": -2.3}, "Al 3p": {"electrons_per_atom": 2.1, "centre_eV": -5.03, "lower_mark_eV": -8.8, "upper_mark_eV": -1.4}}, "states_at_the_fermi_level_per_eV_per_atom": 0.17, "mean_states_per_eV_per_atom_in_ranges_from_the_fermi_level": {"−1.5 to 0 eV": 0.27, "−0.3 to 0 eV": 0.19, "0 to 0.3 eV": 0.16, "0 to 1.5 eV": 0.3}, "shares_at_the_fermi_level_percent": {"Al 3p": 37, "Ir 5d": 28, "Pd 4d": 16, "the rest": 19}, "states_at_the_fermi_level_per_eV_per_atom_of_its_element": {"Ir 5d": 0.14, "Pd 4d": 0.16, "Al 3p": 0.13}}, "ground_state": {"method": "r²SCAN", "program": "our DFT code", "energy_above_hull_meV_per_atom": 14, "magnetic_order": "none"}, "notes_on_the_results": {"notes": ["Within 1.5 eV of the Fermi level the density of states, per eV and atom and averaged over about 0.1 eV, is highest (0.53) at +1.30 eV. Within 1.5 eV of the Fermi level it is lowest (0.16) at +0.20 eV."]}, "run_times": {"this_property": ["Our DFT code, r²SCAN single point with density of states (6 atoms, 576 k-points, 3,388-point k-mesh for the density of states): 20 s on 4 vCPUs (AMD EPYC)."]}}